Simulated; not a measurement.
{"formula": "ZrSe5", "space_group": "Cmcm", "property": "vacancy", "of": {"defect": "Se vacancy", "site": ["Se", "8f", 0, 0.441, 0.6541], "charge": 0}, "method": {"name": "r²SCAN+rVV10 supercell, relaxed in a fixed cell", "program": "dft", "known_error": "In 25 pure metals the vacancy's energy was 0.3 eV from the measured one on average and up to 1.1 eV off; no alloy or metallic compound was checked, and of magnetic compounds only two oxides, whose O vacancies were 0.3 and 0.9 eV too high."}, "notes": ["It is in a supercell of 60 atoms that repeats every 11.6 Å.", "An element's sites are numbered in the order in which the structure lists them."], "caution": "Some of these results are doubtful; see the notes after them.", "values": {"formation_energy_with_its_atom_put_in_its_element_eV": 1.09, "the_same_with_no_atom_moved_eV": 1.79, "element_as": "trigonal Se (space group P3_121)", "change_of_net_moment_muB": 0.0}, "structure": {"cell": {"a": 3.705, "b": 13.807, "c": 12.355}, "sites": [["Zr", "4c", 0, 0.1762, 0.25], ["Se", "4c", 0, 0.8222, 0.25], ["Se", "8f", 0, 0.2825, 0.0601], ["Se", "8f", 0, 0.441, 0.6541]], "relaxed_in": "r²SCAN+rVV10", "starting_structure": "a calculated one, made by putting other elements into a structure from the Materials Project or the Crystallography Open Database and relaxing it with the learned potential PET-OMat"}, "ground_state": {"method": "r²SCAN+rVV10", "program": "dft", "energy_above_hull_meV_per_atom": 37, "magnetic_order": "none"}, "notes_on_the_results": {"notes": ["Another defect let the crystal relax to a form that is 6 meV per atom lower, so the crystal is unstable at 0 K, and these numbers are for the undistorted form.", "Of the sites that DFT relaxed, the cheapest is Se3. The energy with no atom moved is rough, since it adds the gain by relaxing as found on the relaxation's coarser k-points.", "Relaxing moves the nearest atoms: 1 Se by 1.07 Å inwards; 2 Zr by 0.09 Å outwards.", "The final run's finer k-points raised the vacancy's energy by 0.20 eV, which is included. Relaxed again without the vacancy, the supercell stays 0.09 eV above the undistorted crystal, so the vacancy is set against the undistorted one, with only 0.05 eV taken off for that. A learned potential (PET-OMat) gave DFT its first guesses, and found no other low minimum by pushing the atoms around this vacancy. From the undistorted crystal, DFT reached the same energy. Also relaxed: Se2, 0.24 eV higher (its largest move is Se's 0.27 Å); Se1, 0.58 eV higher (its largest move is Se's 0.18 Å). Part of that comparison is only on the relaxation's coarser k-points.", "The crystal lies above a mixture that has elemental Se, so Se's chemical potential in it may be above the element's, which would raise the energy by as much.", "The remaining notes are on the crystal's structure and ground state.", "The ground state's bands, in r²SCAN+rVV10, touch or overlap only slightly, and that functional can close a real gap."]}, "run_times": {"this_property": ["The learned potential PET-OMat, relaxations of a supercell with a vacancy (59 atoms, 3 defect positions): 44 s on 16 vCPUs (Intel Xeon).", "r²SCAN+rVV10 relaxation in a fixed cell, 4 runs (8 k-points): from 43 s (59 atoms, 6 steps) to 75 s (59 atoms, 11 steps) on 16 vCPUs (AMD EPYC), summing to 4.1 min.", "r²SCAN+rVV10 single point, 9 runs: from 47 s (59 atoms, 8 k-points, spin-polarised) to 78 s (59 atoms, 36 k-points) on 16 vCPUs (AMD EPYC), summing to 8.7 min.", "r²SCAN+rVV10 single point, 2 runs: 9 s (12 atoms, 180 k-points) and 60 s (59 atoms, 8 k-points, spin-polarised) on 16 vCPUs.", "r²SCAN+rVV10 single point, 5 runs: from 10 s (12 atoms, 40 k-points) to 6.6 min (59 atoms, 8 k-points, spin-polarised) on 4 vCPUs, summing to 10 min.", "r²SCAN+rVV10 relaxation in a fixed cell (59 atoms, 8 k-points, 13 steps): 95 s on 16 vCPUs (AMD EPYC).", "Together these used 5.0 vCPU-hours.", "Its runs, timed or not, include those on the perfect crystal, but not any shared ones behind its element's energy."]}}